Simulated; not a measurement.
{"formula": "BaZn3ScGaO7", "space_group": "P6_3mc", "property": "effective masses", "method": {"name": "r²SCAN without spin–orbit coupling or phonons, as the bare bands' conductivity masses, averaged over each edge's carriers at 300 K", "program": "The DFT code and BoltzTraP2 26.3.1"}, "notes": ["A carrier's mass is the harmonic mean over directions.", "The distance to the next band is the least at one k-point, among the states within 0.1 eV of the edge.", "The remaining notes are on the crystal's structure and ground state.", "The gap in r²SCAN is typically 20 to 30% too narrow, by our tests."], "caution": "Some of these results are doubtful; see the notes after them.", "values": {"electron_mass_mₑ": 0.36, "electron_masses_by_direction_mₑ": {"in the ab plane": 0.35, "along c": 0.36}, "electron_density_of_states_mass_mₑ": 0.35, "effective_density_of_conduction_states_at_300_K_per_cm3": 5.2e+18, "conduction_bottom_at": "Γ", "distance_to_the_next_conduction_band_eV": 1.51, "hole_mass_mₑ": 3.2, "hole_masses_by_direction_mₑ": {"in the ab plane": 2.2, "along c": 37}, "hole_density_of_states_mass_mₑ": 7.4, "effective_density_of_valence_states_at_300_K_per_cm3": 5.1e+20, "valence_top_at": "Γ", "distance_to_the_next_valence_band_eV": 0.0}, "structure": {"cell": {"a": 6.202, "c": 10.072}, "sites": [["Ba", "2b", "1/3", "2/3", 0], ["Zn", "6c", 0.1729, 0.8271, 0.3213], ["Sc", "2b", "1/3", "2/3", 0.6409], ["Ga", "2a", 0, 0, 0.0724], ["O", "2a", 0, 0, 0.2562], ["O", "6c", 0.1643, 0.8357, 0.5163], ["O", "6c", 0.4914, 0.5086, 0.7579]], "relaxed_in": "r²SCAN", "starting_structure": "a calculated one from the Materials Project"}, "ground_state": {"method": "r²SCAN", "program": "dft", "energy_above_hull_meV_per_atom": 0, "magnetic_order": "none"}, "notes_on_the_results": {"notes": ["Two bands meet at the valence top."], "on_the_method": {"known_error": "We have no test on bands as narrow as its holes', whose masses depend strongly on the functional, and whose real carriers often hop as small polarons, while in our tests the electrons' masses of 12 semiconductors were 8% off HSE06's."}}, "run_times": {"this_property": ["r²SCAN single point with band energies, 5 runs (26 atoms, 48 k-points): from 13 s (bands at 24 k-points) to 1.7 min (bands at 320 k-points) on 16 vCPUs, summing to 4.5 min.", "r²SCAN single point with band energies (26 atoms, 48 k-points, bands at 3 k-points): 36 s on 4 vCPUs (AMD EPYC).", "BoltzTraP2, band interpolation and Boltzmann transport (26 atoms, 7 bands, 158 irreducible k-points): 10 s on 4 vCPUs (AMD EPYC).", "Together these used 76 vCPU-minutes."]}}